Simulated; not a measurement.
{"reaction": "Bi(OMe)3 → Bi(OMe)2 + OMe", "what": "Loss of OMe from trimethoxobismuth as a radical, in the gas", "ligands": {"OMe": "methoxo"}, "about": "Each species is calculated as one uncharged molecule in vacuum, in its lowest form found, whatever its form in a real solid, liquid or vapour. Molecules are chosen to fill series, and some have never been made.", "series": ["Loss of OMe from M(OMe)3 as a radical, in the gas", "Loss of X from BiX3 as a radical, in the gas", "Loss of OMe from Bi(OMe)Z2 as a radical, in the gas"], "method": {"program": "The DFT code, in Gaussian basis sets, with all electrons and scalar relativity (X2C).", "structures": "Shapes, conformers and spins were searched with the learned potential OrbMol-v2. The lowest few of each spin were then relaxed in PBE0-D3(BJ), which also gave the harmonic vibrations. That used x2c-TZVPPall on C and H, and the energies' basis on other atoms.", "energies": "Single points on those structures, each with a search for lower electronic states, in x2c-TZVPPall (quadruple zeta from K on) with added diffuse functions, and with no counterpoise correction. Open shells are unrestricted, and so is a singlet where that lowers it. Each species has the spin that is lowest in ωB97M-V, which is the main method. ωB97M(2) is a double hybrid.", "CCSD(T)": "On restricted Hartree–Fock orbitals, in x2c-TZVPPall, plus MP2's change on going to x2c-QZVPPall with added diffuse functions. Hf to Hg instead have cc-pwCVTZ-PP and cc-pwCVQZ-PP, with core potentials. The valence is correlated, with any shells just under it, and the rest is frozen. It isn't extrapolated to a complete basis.", "thermal_terms": "An ideal gas at 1 bar, of rigid rotors with PBE0-D3(BJ)'s unscaled harmonic vibrations. The entropy of modes under about 100 cm⁻¹ is damped by Grimme's formula. Only one conformer counts, so entropies and free energies of floppy molecules are rough. All the methods share these terms, and the spin–orbit shift.", "charges_and_bond_orders": "Intrinsic charges and spin populations come from the DFT code's own form of intrinsic atomic orbitals, and bond orders are Wiberg–Mayer indices in similar orbitals.", "spin_orbit_coupling": "Its shift is that of self-consistent two-component PBE0, in a triple-zeta basis with spin–orbit core potentials on heavy atoms. A light degenerate radical has its first-order lowering instead, and a free F, Cl or Br atom has its hydride's shift plus that lowering (an atom's from the DFT code's built-in PBE atom)."}, "check_against_measurements": "This reaction counts as unchecked, as the check had too few cases like it. On 36 measured main-group bond enthalpies (nearly all to H, halogens or alkyls, and none of them to Ga or In), ωB97M-V is off by a mean of 10 kJ/mol (3.1%), and passes the marks that were set beforehand.", "check_of_the_search": "Of 139 random reactions that were searched again, with 2.5 times the effort and other random starts, 0 of 263 species and 2 of 32 saddles came out over 4 kJ/mol lower. The largest fall in a barrier was 41 kJ/mol (13%). The reaction enthalpies moved by a mean of 0.1 kJ/mol (0.04%). That leaves out 1 whose repeat hadn't ended.", "products_less_reactants": {"enthalpy_at_298_K_kJ_per_mol": {"ωB97M-V": 266.0, "PBE0-D3(BJ)": 255.8, "r²SCAN-D4": 255.3, "ωB97M(2)": 277.1, "CCSD(T)": 278.4}, "agreement": "The 5 values agree on its sign. They span 23 kJ/mol, or 9% of ωB97M-V's.", "its_parts_kJ_per_mol": {"ωB97M-V electronic energy": 296.4, "spin–orbit shift": -17.2, "PBE0-D3(BJ) zero-point energy": -15.7, "heating to 298 K": 2.6}, "PBE0-D3(BJ)_entropy_at_298_K_J_per_mol_K": 183, "ωB97M-V_Gibbs_energy_at_1_bar_kJ_per_mol": {"298 K": 211, "500 K": 175, "700 K": 139}, "D3(BJ)_dispersion's_part_of_PBE0's_value_kJ_per_mol": 11.8}, "the_broken_bond_in_PBE0-D3(BJ)": {"ligand": "OMe", "distances_Å": {"Bi–O": 2.053}, "bond_order": 0.74, "relaxed_force_constant_N_per_m": 268, "ligand's_intrinsic_charge_e": -0.49, "ligand's_Bader_charge_e": -0.6, "electronic_energy_to_part_the_unrelaxed_fragments_kJ_per_mol": 294, "their_relaxation_afterwards_kJ_per_mol": {"the rest": -3, "the ligand": -5}}, "ceilings_on_the_rate": {"method": "A rough ceiling, as no path was searched: the equilibrium constant, times the rate at which the two products would rejoin if every collision of hard spheres 5 Å across did so, and at most kT/h. A barrier to rejoining, a change of spin or the need to line up makes the real rate lower, perhaps by powers of ten. It's the forward rate alone, in the high-pressure limit, so a small molecule at a reactor's pressure can be far slower, and a surface far faster. The rates aren't checked against measurements, and an error of 10 kJ/mol changes one 8-fold at 300 °C. The methods share their entropies, whose error can be tenfold too, and isn't in the spread.", "200 °C": {"log10_of_the_rate_per_s": {"ωB97M-V": -9.9, "PBE0-D3(BJ)": -8.8, "r²SCAN-D4": -8.8, "ωB97M(2)": -11.2, "CCSD(T)": -11.3}, "spread_across_methods_in_powers_of_ten": 2.6, "in_ωB97M-V": {"set_by": "the products' parting", "ΔH_kJ_per_mol": 265, "log10_of_the_prefactor_of_exp(−ΔH/RT)_per_s": 19.3}}, "300 °C": {"log10_of_the_rate_per_s": {"ωB97M-V": -4.9, "PBE0-D3(BJ)": -4.0, "r²SCAN-D4": -3.9, "ωB97M(2)": -5.9, "CCSD(T)": -6.0}, "spread_across_methods_in_powers_of_ten": 2.1, "in_ωB97M-V": {"set_by": "the products' parting", "ΔH_kJ_per_mol": 264, "log10_of_the_prefactor_of_exp(−ΔH/RT)_per_s": 19.1}}, "400 °C": {"log10_of_the_rate_per_s": {"ωB97M-V": -1.4, "PBE0-D3(BJ)": -0.6, "r²SCAN-D4": -0.5, "ωB97M(2)": -2.2, "CCSD(T)": -2.3}, "spread_across_methods_in_powers_of_ten": 1.8, "in_ωB97M-V": {"set_by": "the products' parting", "ΔH_kJ_per_mol": 263, "log10_of_the_prefactor_of_exp(−ΔH/RT)_per_s": 19.0}}}, "species": [{"species": "Bi(OMe)3", "name": "trimethoxobismuth", "formula": "C3H9BiO3", "spin": "singlet", "starts_relaxed": {"by the learned potential": 40, "by DFT, until clearly higher": 2}, "in_PBE0-D3(BJ)": {"bonds_to_the_centre": [{"ligand": "OMe", "count": 3, "distances_Å": {"Bi–O": 2.053}, "bond_order": 0.74, "relaxed_force_constant_N_per_m": 268, "ligand's_intrinsic_charge_e": -0.49}], "angles_degrees": {"O–Bi–O": [97]}, "centre's_charge_e": {"intrinsic": 1.48, "Bader": 1.81}, "dipole_moment_D": 0.54, "highest_filled_level_eV": -7.61, "orbital_gap_eV": 6.8, "zero_point_energy_kJ_per_mol": 326.5, "entropy_at_298_K_J_per_mol_K": 441, "strongest_harmonic_infrared_bands_[cm⁻¹,km/mol]": [[490, 192], [1088, 221], [1117, 280], [3004, 207], [3064, 121]], "atoms_Å": "Bi 0.000 0.000 0.000; C -0.066 1.315 2.754; O -0.443 0.190 1.995; H -0.724 1.377 3.625; H 0.967 1.230 3.112; H -0.156 2.249 2.190; C 1.844 2.428 -0.089; O 0.543 1.952 -0.334; H 1.979 2.704 0.964; H 2.614 1.695 -0.351; H 2.003 3.322 -0.698; C 2.579 -0.746 1.450; O 1.891 -0.769 0.223; H 1.921 -0.945 2.302; H 3.072 0.220 1.618; H 3.349 -1.521 1.426"}}, {"species": "Bi(OMe)2", "name": "dimethoxobismuth", "formula": "C2H6BiO2", "spin": "doublet", "⟨S²⟩_in_ωB97M-V": 0.753, "starts_relaxed": {"by the learned potential": 32, "by DFT, until clearly higher": 3}, "in_PBE0-D3(BJ)": {"bonds_to_the_centre": [{"ligand": "OMe", "count": 2, "distances_Å": {"Bi–O": 2.061}, "bond_order": 0.79, "relaxed_force_constant_N_per_m": 267, "ligand's_intrinsic_charge_e": -0.48}], "angles_degrees": {"O–Bi–O": [96]}, "centre's_charge_e": {"intrinsic": 0.96, "Bader": 1.19}, "centre's_intrinsic_spin_population": 0.93, "dipole_moment_D": 1.17, "highest_filled_level_eV": -5.55, "orbital_gap_eV": 2.95, "zero_point_energy_kJ_per_mol": 215.3, "entropy_at_298_K_J_per_mol_K": 391, "strongest_harmonic_infrared_bands_[cm⁻¹,km/mol]": [[490, 100], [1083, 157], [1101, 197], [2995, 176], [3055, 82]], "atoms_Å": "Bi 0.000 0.000 0.000; C 2.909 -0.042 0.825; O 1.913 0.740 0.211; H 2.914 -1.078 0.467; H 3.881 0.401 0.592; H 2.796 -0.059 1.916; C 1.394 -1.756 -2.030; O 0.551 -1.769 -0.903; H 0.851 -1.465 -2.939; H 2.246 -1.077 -1.912; H 1.784 -2.767 -2.176"}}, {"species": "OMe", "name": "methoxyl radical", "formula": "CH3O", "smiles": "C[O]", "spin": "doublet", "⟨S²⟩_in_ωB97M-V": 0.754}], "run_times": ["search over shapes, conformers and spins, with the learned potential OrbMol-v2, 3 runs (5 to 16 atoms): 16 to 233 s each on 4 vCPUs (AMD EPYC).", "PBE0-D3(BJ) relaxations and vibrations, in the DFT code (16 atoms): 323 s on 8 vCPUs (Intel Xeon).", "single points in four functionals, with PBE0's charges and bond orders, in the DFT code (16 atoms): 115 s on 8 vCPUs (AMD EPYC).", "PBE0-D3(BJ) relaxations and vibrations, in the DFT code, 2 runs (5 to 11 atoms): 26 to 544 s each on 4 vCPUs (AMD EPYC).", "single points in four functionals, with PBE0's charges and bond orders, in the DFT code, 2 runs (5 to 11 atoms): 17 to 116 s each on 4 vCPUs (AMD EPYC).", "PBE0 single points without and with spin–orbit coupling, in the DFT code (16 atoms): 15 s on 8 vCPUs (AMD EPYC).", "CCSD(T) in a triple-zeta basis, and MP2 in a quadruple-zeta one, in the DFT code, 2 runs (11 to 16 atoms): 236 to 261 s each on 16 vCPUs (AMD EPYC).", "PBE0 single points without and with spin–orbit coupling, in the DFT code, 2 runs (5 to 11 atoms): 7 to 35 s each on 4 vCPUs (AMD EPYC).", "CCSD(T) in a triple-zeta basis, and MP2 in a quadruple-zeta one, in the DFT code (5 atoms): 16 s on 4 vCPUs (AMD EPYC).", "PBE0-D3(BJ) single points of the two unrelaxed fragments, in the DFT code (11 atoms): 12 s on 4 vCPUs (AMD EPYC)."]}